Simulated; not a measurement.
{"conductor": "Ir (fcc)", "boundary": "Σ11 (113)[1-10] symmetric tilt boundary", "disorientation_deg": 50.5, "guest": "Ti", "series": ["The resistance that guests add to the Σ11 (113)[1-10] symmetric tilt boundary of Ir (fcc)", "The resistance that Ti adds to conductors' grain boundaries"], "method": "Landauer transmission at zero bias between two semi-infinite perfect crystals, from plane-wave PAW DFT in our DFT code, in r²SCAN, PBEsol, LAK (the meta-GGA of Lebeda, Aschebrock and Kümmel) and PBEsol+SOC (with spin–orbit coupling), all on one structure. The junction's potential comes from a slab of 43 atoms, with about 15 Å or more of each crystal, k-points that span 38 Å or more, a Gaussian smearing of 0.1 eV and no search for lower electronic states. Each crystal's potential comes from a bulk run of its own. The plane waves fade out smoothly around 570 eV in r²SCAN, 330 eV in PBEsol, 570 eV in LAK and 330 eV in PBEsol+SOC. The conductance per area, G, is averaged over the electrons' energies at 300 K, with the atoms at rest, and is summed over 1,501 inequivalent k-points in r²SCAN, which the program refined. With G₁ and G₂ the perfect crystals' ballistic conductances, the specific resistance is 1/G − (1/G₁ + 1/G₂)/2, a formula that takes the arriving electrons' directions to be randomised. 1 fΩ m² is 10⁻¹⁵ Ω m². Those sizes and methods are of the cell with 8.16 guests per nm². The clean boundary has the same cutoffs, in its own repeat.", "structure_found_by": "The clean boundary is flat, ordered and at 0 K. 2,755 trials on interatomic potentials, ranked by the learned potential PET-MAD, proposed its forms. r²SCAN relaxed the best in a periodic bicrystal, whose boundaries are about 13 Å apart, and this is the lowest that ended soundly, or the simplest that ties with it. It was then set between two perfect crystals at r²SCAN's lattice, which were held at the offset of that bicrystal's grains, and r²SCAN relaxed the 20 Å between them again, in a slab with about 7 Å or more of each. At 1.17 guests per nm², a learned potential proposed the guest's sites, r²SCAN relaxed 4 of them, and the lowest sound one was taken. Each denser cell starts from that site in a smaller repeat, with no new search, so it needn't be the lowest form at its coverage, and whether it would form wasn't calculated. Every cell was relaxed as a bicrystal with guests at one of its two boundaries, whose grains could part and slide, and then between perfect crystals as the clean one was. The guests are an ordered array, and not a random one. The dilute guest had no moment over 0.1 μB, so no cell has spin.", "tests": "On 15 ordered grain boundaries in 11 conductors, 25 Å of each crystal in the slab changed the resistance by at most 0.5%. Relaxing a region about 10 Å thicker around each of those boundaries changed its resistance by at most 2%. As a second code, SIESTA with TBtrans repeated 200 of our smaller ordered boundaries in PBEsol, on the same structures and by the same formula. Of those, 95 had a guest, and 183 were drawn at random. It gave no result on 2 more. Our DFT code's whole resistance differed from SIESTA's by a median 1.3%, and by at most 20%. In seven null tests, in which the guest was the host's own atom in a shaken supercell, the resistance came within 1.5% of the clean boundary's, and our margin for a real change is twice that. Without the refined run, what the guests add in the main method moved by a median 0.2% of the clean boundary's resistance, and by at most 3%, in 51 cells of 19 cases. A null test at copper's coherent twin was then 3.6% off, so without that run the margin is 7% at a boundary that reflects under a tenth.", "lab_check": "We found no usable measurement of what a known amount of an impurity adds to a boundary's resistance. On elemental metals' clean boundaries this method missed its lab check, as in earlier studies, since real polycrystals resisted up to several times as much.", "the_dilute_site": {"about": "In r²SCAN, PBEsol and RPBE, on r²SCAN's structures, scaled to each method's lattice, at a fixed length and at 0 K. A negative energy favours the boundary over the guest's lowest site in the bulk. In 20 tests, twice the area moved such an energy by about 0.04 eV on average (3 to 6% of the mean size), and by 0.2 eV at most. The lab check above isn't of these energies.", "sort": "in place of Ir", "distance_from_the_boundary's_plane_A": 2.33, "segregation_energy_eV": {"r²SCAN": 0.0, "PBEsol": 0.0, "RPBE": 0.0}}, "by_coverage": [{"guests_per_nm2": 1.17, "guests'_spacing_along_their_rows_and_between_those_A": [9.0, 9.5], "doubts": ["Some of these results are doubtful; see the notes after them."], "results": {"r²SCAN": {"specific_resistance_fOhm_m2": 0.368, "conductance_per_fOhm_m2": 1.164, "perfect_crystal's_ballistic_conductance_per_fOhm_m2": 2.04, "percent_of_channels_reflected": 42.9, "program's_estimate_of_the_k_sum's_error_in_the_conductance_percent": 0.9}, "PBEsol": {"specific_resistance_fOhm_m2": 0.36, "conductance_per_fOhm_m2": 1.18, "perfect_crystal's_ballistic_conductance_per_fOhm_m2": 2.05, "percent_of_channels_reflected": 42.5, "program's_estimate_of_the_k_sum's_error_in_the_conductance_percent": 0.8}, "LAK": {"specific_resistance_fOhm_m2": 0.387, "conductance_per_fOhm_m2": 1.129, "perfect_crystal's_ballistic_conductance_per_fOhm_m2": 2.0, "percent_of_channels_reflected": 43.7, "program's_estimate_of_the_k_sum's_error_in_the_conductance_percent": 0.8}, "PBEsol+SOC": {"specific_resistance_fOhm_m2": 0.415, "conductance_per_fOhm_m2": 1.075, "perfect_crystal's_ballistic_conductance_per_fOhm_m2": 1.94, "percent_of_channels_reflected": 44.6, "program's_estimate_of_the_k_sum's_error_in_the_conductance_percent": 1.0}}, "clean_boundary's_specific_resistance_fOhm_m2": {"r²SCAN": 0.284, "PBEsol": 0.279, "LAK": 0.298, "PBEsol+SOC": 0.328}, "added_resistance_fOhm_m2": {"r²SCAN": 0.084, "PBEsol": 0.081, "LAK": 0.089, "PBEsol+SOC": 0.086}, "added_as_percent_of_the_clean": {"r²SCAN": 30, "PBEsol": 29, "LAK": 30, "PBEsol+SOC": 26}, "agreement": "All 4 methods with a value have it raise the resistance, by 26% to 30%.", "in_r²SCAN": {"guest's_neighbours_within_1.25_times_its_shortest_bonds_A": {"Ir": [2.64, 2.64, 2.64, 2.71, 2.71, 2.73, 2.73, 2.74, 2.74, 2.74, 2.75, 2.75]}, "widening_over_the_clean_boundary_A": 0.0, "grains'_slide_from_the_start_A": 0.0, "largest_change_in_a_distance_under_3.5_A_from_the_start_A": 0.01, "guest's_Bader_charge_e": 1.61}, "notes_on_the_results": {"doubts": ["In r²SCAN and PBEsol and LAK and PBEsol+SOC this cell or the clean one lacks the second, refined self-consistent run, so their difference is less sure."]}}, {"guests_per_nm2": 2.72, "guests'_spacing_along_their_rows_and_between_those_A": [6.1, 6.0], "doubts": ["Some of these results are doubtful; see the notes after them."], "results": {"r²SCAN": {"specific_resistance_fOhm_m2": 0.468, "conductance_per_fOhm_m2": 1.043, "perfect_crystal's_ballistic_conductance_per_fOhm_m2": 2.04, "percent_of_channels_reflected": 48.8, "program's_estimate_of_the_k_sum's_error_in_the_conductance_percent": 0.7}, "PBEsol": {"specific_resistance_fOhm_m2": 0.455, "conductance_per_fOhm_m2": 1.061, "perfect_crystal's_ballistic_conductance_per_fOhm_m2": 2.05, "percent_of_channels_reflected": 48.2, "program's_estimate_of_the_k_sum's_error_in_the_conductance_percent": 0.8}, "LAK": {"specific_resistance_fOhm_m2": 0.491, "conductance_per_fOhm_m2": 1.01, "perfect_crystal's_ballistic_conductance_per_fOhm_m2": 2.01, "percent_of_channels_reflected": 49.7, "program's_estimate_of_the_k_sum's_error_in_the_conductance_percent": 0.8}, "PBEsol+SOC": {"specific_resistance_fOhm_m2": 0.513, "conductance_per_fOhm_m2": 0.972, "perfect_crystal's_ballistic_conductance_per_fOhm_m2": 1.94, "percent_of_channels_reflected": 49.8, "program's_estimate_of_the_k_sum's_error_in_the_conductance_percent": 0.8}}, "clean_boundary's_specific_resistance_fOhm_m2": {"r²SCAN": 0.284, "PBEsol": 0.279, "LAK": 0.298, "PBEsol+SOC": 0.328}, "added_resistance_fOhm_m2": {"r²SCAN": 0.183, "PBEsol": 0.176, "LAK": 0.193, "PBEsol+SOC": 0.184}, "added_as_percent_of_the_clean": {"r²SCAN": 64, "PBEsol": 63, "LAK": 65, "PBEsol+SOC": 56}, "agreement": "All 4 methods with a value have it raise the resistance, by 56% to 65%.", "in_r²SCAN": {"guest's_neighbours_within_1.25_times_its_shortest_bonds_A": {"Ir": [2.66, 2.66, 2.66, 2.68, 2.68, 2.74, 2.74, 2.74, 2.76, 2.76, 2.76, 2.76]}, "widening_over_the_clean_boundary_A": 0.01, "grains'_slide_from_the_start_A": 0.02, "largest_change_in_a_distance_under_3.5_A_from_the_start_A": 0.08, "guest's_Bader_charge_e": 1.62}, "notes_on_the_results": {"doubts": ["In r²SCAN and PBEsol and LAK and PBEsol+SOC this cell or the clean one lacks the second, refined self-consistent run, so their difference is less sure."]}}, {"guests_per_nm2": 8.16, "guests'_spacing_along_their_rows_and_between_those_A": [2.7, 4.5], "doubts": ["Some of these results are doubtful; see the notes after them."], "results": {"r²SCAN": {"specific_resistance_fOhm_m2": 1.23, "conductance_per_fOhm_m2": 0.5821, "perfect_crystal's_ballistic_conductance_per_fOhm_m2": 2.03, "percent_of_channels_reflected": 71.4, "program's_estimate_of_the_k_sum's_error_in_the_conductance_percent": 0.8}, "PBEsol": {"specific_resistance_fOhm_m2": 1.16, "conductance_per_fOhm_m2": 0.6059, "perfect_crystal's_ballistic_conductance_per_fOhm_m2": 2.05, "percent_of_channels_reflected": 70.4, "program's_estimate_of_the_k_sum's_error_in_the_conductance_percent": 0.8}, "LAK": {"specific_resistance_fOhm_m2": 1.32, "conductance_per_fOhm_m2": 0.5506, "perfect_crystal's_ballistic_conductance_per_fOhm_m2": 2.0, "percent_of_channels_reflected": 72.5, "program's_estimate_of_the_k_sum's_error_in_the_conductance_percent": 0.8}, "PBEsol+SOC": {"specific_resistance_fOhm_m2": 1.23, "conductance_per_fOhm_m2": 0.5719, "perfect_crystal's_ballistic_conductance_per_fOhm_m2": 1.94, "percent_of_channels_reflected": 70.5, "program's_estimate_of_the_k_sum's_error_in_the_conductance_percent": 0.8}}, "clean_boundary's_specific_resistance_fOhm_m2": {"r²SCAN": 0.284, "PBEsol": 0.279, "LAK": 0.298, "PBEsol+SOC": 0.328}, "added_resistance_fOhm_m2": {"r²SCAN": 0.942, "PBEsol": 0.884, "LAK": 1.02, "PBEsol+SOC": 0.904}, "added_as_percent_of_the_clean": {"r²SCAN": 331, "PBEsol": 317, "LAK": 342, "PBEsol+SOC": 276}, "agreement": "All 4 methods with a value have it raise the resistance, by 276% to 342%.", "in_r²SCAN": {"guest's_neighbours_within_1.25_times_its_shortest_bonds_A": {"Ir": [2.63, 2.63, 2.67, 2.75, 2.75, 2.77, 2.77, 2.77, 2.78, 2.78], "Ti": [2.72, 2.72]}, "widening_over_the_clean_boundary_A": 0.03, "grains'_slide_from_the_start_A": 0.04, "largest_change_in_a_distance_under_3.5_A_from_the_start_A": 0.07, "guest's_Bader_charge_e": 1.5}, "notes_on_the_results": {"doubts": ["In r²SCAN and PBEsol and LAK and PBEsol+SOC this cell or the clean one lacks the second, refined self-consistent run, so their difference is less sure."]}}], "the_boundary": {"about": "In r²SCAN, for the clean boundary in the periodic bicrystal. A bond joins atoms within 3.28 Å. An atom is disturbed if its neighbours lie, as a root mean square, over a tenth of the shortest bond from their places in either grain.", "lattice_constants_A": [3.845, 3.845, 3.845], "energy_J_m2": 0.605, "excess_volume_A3_per_A2": 0.13, "repeat's_area_A2": 12.3, "the_boundary's_plane_is": "a mirror", "disturbed_atoms_per_nm2": 24.5, "net_bonds_missing_per_nm2": 8.2, "shortest_distances_A": {"bicrystal": {"Ir–Ir": 2.58}, "bulk": {"Ir–Ir": 2.72}}}, "structure_at_8.16_guests_per_nm2": {"guest's_place_among_the_atoms_between_counted_from_0": 6, "repeat_in_the_plane_A": [[2.7188, 0.0, 0.0], [1.3594, 4.5086, 0.0]], "lower_crystal": {"fills_the_heights_below_A": 2.957, "vectors_A": [[-2.7188, 0.0, 0.0], [1.3594, -4.5086, 0.0], [1.3594, -2.0494, 1.1593]], "atoms_A": [["Ir", 2.039, 1.023, 5.856]]}, "atoms_between_A": [["Ir", 0.679, 0.608, 3.548], ["Ir", 3.398, 3.068, 4.694], ["Ir", 2.039, 1.02, 5.839], ["Ir", 2.039, 3.493, 7.04], ["Ir", 0.679, 1.469, 8.188], ["Ir", 3.398, 3.899, 9.337], ["Ti", 2.038, 1.864, 10.586], ["Ir", 2.039, 4.349, 11.573], ["Ir", 3.398, 2.338, 12.958], ["Ir", 2.038, 4.355, 14.167], ["Ir", 2.038, 1.873, 15.275], ["Ir", 3.398, 3.927, 16.462], ["Ir", 0.679, 1.474, 17.606], ["Ir", 2.038, 3.523, 18.766], ["Ir", 2.038, 1.064, 19.925], ["Ir", 3.398, 3.111, 21.086], ["Ir", 0.679, 0.651, 22.24]], "upper_crystal": {"fills_the_heights_above_A": 22.827, "vectors_A": [[2.7188, 0.0, 0.0], [-1.3594, 4.5086, 0.0], [-1.3594, 2.0494, 1.1593]], "atoms_A": [["Ir", 2.038, 3.523, 18.77]]}}, "notes_on_the_results": {"doubts": ["In r²SCAN the guest hardly binds to this boundary, if at all, so it wouldn't gather there. Its site lies 2.3 Å from the plane."]}, "run_times": ["r²SCAN relaxation between two leads, in our DFT code, 2 runs (29 atoms): 38 to 176 s each on 16 vCPUs (AMD EPYC, Intel Xeon).", "r²SCAN relaxation of a bicrystal and its third vector, in our DFT code (154 atoms): 282 s on 32 vCPUs (Intel Xeon).", "r²SCAN relaxation of a bicrystal and its third vector, in our DFT code (154 atoms): 13 s on one H200.", "r²SCAN relaxation between two leads, in our DFT code (203 atoms): 1,537 s on 32 vCPUs (AMD EPYC 9755).", "r²SCAN transmission in our DFT code, 2 runs (129 to 301 atoms): 131 to 587 s each on one H100.", "PBEsol transmission in our DFT code, 2 runs (129 to 301 atoms): 104 to 400 s each on one H100.", "LAK transmission in our DFT code, 2 runs (129 to 301 atoms): 133 to 604 s each on one H100.", "PBEsol+SOC transmission in our DFT code, 3 runs (43 to 301 atoms): 105 to 3,382 s each on one H100.", "r²SCAN transmission in our DFT code, 2 runs (43 atoms): 221 to 1,477 s each on 16 vCPUs (AMD EPYC, AMD EPYC 9755).", "PBEsol transmission in our DFT code, 2 runs (43 atoms): 133 to 703 s each on 16 vCPUs (AMD EPYC, Intel Xeon 6975P-C).", "LAK transmission in our DFT code, 2 runs (43 atoms): 226 to 1,361 s each on 16 vCPUs (AMD EPYC, Intel Xeon 6975P-C).", "PBEsol+SOC transmission in our DFT code (43 atoms): 1,476 s on 32 vCPUs (Intel Xeon).", "r²SCAN relaxation of a bicrystal and its third vector, in our DFT code, 4 runs (22 to 66 atoms): 23 to 185 s each on 16 vCPUs (AMD EPYC, Intel Xeon).", "r²SCAN relaxation between two leads, in our DFT code (87 atoms): 21 s on one H100."]}